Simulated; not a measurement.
{"formula": "Y5Ru4Rh", "space_group": "P4/mmm", "property": "orbital make-up of the electronic states", "method": {"name": "r²SCAN, with Löwdin's projections of the states", "program": "our DFT code", "known_error": "In our tests on 61 crystals, our DFT code and VASP agreed within 0.05 eV on a centre and 1 point on a share nine times in ten, but another choice of orbitals often changes a share by 10 to 60% of itself, and typically moves a centre by 0.1 eV, or by 0.3 for an early metal's d and 0.7 for a metal's p."}, "notes": ["Our DFT code projects the states on free atoms' orbitals, made orthogonal by Löwdin's method, and our own script averages over energy, so counts and shares are approximate.", "A shell's centre is the mean energy of the middle 80% of its filled states, over all its element's atoms, and its marks are the means around their 10% and 90% points. Its count includes its share of the bonds, so a formally empty shell has one too.", "Energies are from the Fermi level, and states are counted down to −12 eV, or −17 for Y 4d. A shell may have gaps between its marks, so its centre is a mean and needn't be a level. Weight in a distant band can pull a mark far out, and the centre too.", "Densities of states are of both spins, and are converged to about 5%, except beside narrow peaks and in dips. Those at the Fermi level are averaged over about 0.1 eV, so beside a steep edge they take in its tail.", "The rest of the states lies in shells that aren't named, such as most elements' outer s, or in no orbital, as between the atoms. Most metals' empty p shells aren't projected on, so their neighbours' counts and shares take in part of that weight.", "The d shell of Y is wide enough to take in part of the neighbours' states, so its weight in the filled states and at the Fermi level can be too high."], "structure": {"cell": {"a": 3.398, "c": 16.959}, "sites": [["Y", "1a", 0, 0, 0], ["Y", "2g", 0, 0, 0.1993], ["Y", "2g", 0, 0, 0.398], ["Ru", "2h", 0.5, 0.5, 0.0998], ["Ru", "2h", 0.5, 0.5, 0.3008], ["Rh", "1d", 0.5, 0.5, 0.5]], "relaxed_in": "r²SCAN", "starting_structure": "a calculated one from the Alexandria database"}, "values": {"filled_shells": {"Y 4d": {"electrons_per_atom": 2.0, "centre_eV": -1.88, "lower_mark_eV": -3.1, "upper_mark_eV": -0.5}, "Ru 4d": {"electrons_per_atom": 7.5, "centre_eV": -1.43, "lower_mark_eV": -2.6, "upper_mark_eV": -0.5}, "Rh 4d": {"electrons_per_atom": 8.4, "centre_eV": -2.15, "lower_mark_eV": -3.1, "upper_mark_eV": -1.0}}, "states_at_the_fermi_level_per_eV_per_atom": 0.53, "mean_states_per_eV_per_atom_in_ranges_from_the_fermi_level": {"−1.5 to 0 eV": 1.58, "−0.3 to 0 eV": 0.7, "0 to 0.3 eV": 0.5, "0 to 1.5 eV": 0.37}, "shares_at_the_fermi_level_percent": {"Ru 4d": 37, "Y 4d": 34, "Rh 4d": 6, "the rest": 23}, "states_at_the_fermi_level_per_eV_per_atom_of_its_element": {"Y 4d": 0.35, "Ru 4d": 0.49, "Rh 4d": 0.33}}, "ground_state": {"method": "r²SCAN", "program": "our DFT code", "energy_above_hull_meV_per_atom": 22, "magnetic_order": "none"}, "notes_on_the_results": {"notes": ["Within 1.5 eV of the Fermi level the density of states, per eV and atom and averaged over about 0.1 eV, is highest (2.39) at the lower end of that range. Within 1.5 eV of the Fermi level it is lowest (0.22) at +0.90 eV."]}, "run_times": {"this_property": ["Our DFT code, r²SCAN single point with density of states (10 atoms, 363 k-points, 1,444-point k-mesh for the density of states): 14 s on 16 vCPUs (AMD EPYC)."]}}